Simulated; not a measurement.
{"title": "A matched pair for the selective deposition of Mo: Mo(CO)₆, with HCOOH as the inhibitor, on Mo(110) and on SiO₂", "precursor": "Mo(CO)₆ [hexacarbonylmolybdenum]", "inhibitor": "HCOOH [formic acid]", "co-reactant": "H₂ [hydrogen]", "series": ["Selective deposition: Mo(CO)₆ [hexacarbonylmolybdenum], after each inhibitor, on two surfaces. The first is bare Mo(110), and the second is amorphous SiO₂ with 4.1 OH per nm²"], "method": "Plane-wave PAW DFT, on periodic slabs. Learned potentials quenched any glass and proposed the poses and paths, and r²SCAN+rVV10 refined the lowest, so it gives the structures, bond lengths and charges. The other functionals' energies are single points on those structures, with hybrids only where the slab has a gap. A lower pose or path may exist, and only a few sorts of first reaction were searched. On a layer those were up to three sorts at what is left of the surface, and one attack on the inhibitor.", "known_errors": "Such calculations failed our test of whether they predict a measured selectivity. A kinetic rule, which we fixed beforehand, turned their energies into a call of growth on one surface, on the other, or with no selectivity. It was right for 22 of 50 published cases (44%), where always saying “no selectivity” is right for 25. Of the 25 selective cases it got 6 and had 3 backwards, and it called 9 of the other 25 selective. Where all the functionals agreed it was right for 19 of 38. On 24 further cases it got 11, as does that same guess. This tests the slabs, the energies and that rule together, and says nothing of any one energy's accuracy. The simpler comparisons of rates that are given here weren't tested themselves, and neither they nor the methods' agreement should be read as a forecast of whether or where a film grows. Each surface is one small, ideal patch, which is taken to stay as it is. A rate is that of the most reactive site that was found, however scarce, so a face with few such sites can seem as reactive as one with many. Steps, grain boundaries, dirt, later reactions, the precursor's decomposition in the gas and the growth of nuclei are left out, so a ratio of first steps' rates isn't a film's selectivity. This method's transition states missed our check against measurements: r²SCAN+rVV10 put 18 of 19, mostly of small molecules on silicon and metals, lower against the gas than experiments do, and was off by 0.38 eV on average (76% of their mean size, or 3.7 decades in a rate at 250 °C), and rev-vdW-DF2 by 0.30 eV (59%). A second check judged r²SCAN+rVV10's mean errors by pass marks that we fixed beforehand. Its measurements are mostly of small molecules, and its desorptions mostly of weakly bound ones, near 200 K. The 55 free-energy barriers to desorption from metals were 22% off, mostly too high, which passes, but is no better than guessing one value for all (rev-vdW-DF2 was 30% off, mostly too low, and misses). Without Au and Ag r²SCAN+rVV10's error is 32%, which would miss. The 31 on bare oxides and graphite were 18% off, which passes (rev-vdW-DF2 was 29% off, and misses). The 20 prefactors of desorption were 1.5 decades off, mostly too high, which only just passes, but is no better than guessing one value for all. The 16 free-energy barriers to a first reaction on metals were 26% off, mostly too low, which misses (rev-vdW-DF2 was 26% off, mostly too low, and misses). The 14 free-energy barriers to a layer's decomposition on metals were 51% off, mostly too high, which misses, and is no better than guessing one value for all (rev-vdW-DF2 was 50% off, and misses). The worst was four times too high, in a perfect layer that left its fragments no free site, and 3 more layers gave no value. The 10 chances that a precursor reacts at a collision were 4.2 decades off, too high in 8, which misses, and is no better than guessing one value for all (rev-vdW-DF2 was 4.0 decades off, too high in 8, and misses). About half of those references are our estimates from the dose that saturates a face, whereas the calculation is for its best site. The 12 chances that H₂ or CH₄ reacts at a collision with a metal were 1.6 decades off, too high in 12, which passes (rev-vdW-DF2 was 1.0 decades off, too high in 10, and passes). The 43 full layers' densities were 27% off, which misses. On metals the outcome was right for 42 of 43 molecules that react on heating, and 18 of 27 that leave whole, which misses. Another 5 of its slowest cases hadn't ended. No rate was checked for a precursor of Mo, Ru or Hf, on a native oxide, or for any precursor on a layer. The SiO₂ slab isn't in its lowest form. The values here count from the slab as it was prepared, unless they say otherwise.", "definitions": "Energies are electronic ones, in eV, with no zero-point term. A binding energy, a top and a reaction energy count from the surface and the molecule apart, and are negative where they lie lower. A reaction's top is its highest saddle, or what stands in for one, and its products may lie higher still. Its barrier is that top above the whole molecule's bound state, as it's given. No barrier was searched between that state and the gas or a path's start, so the desorption barrier is taken as the binding's size. A reaction's values are those of the site where its path was followed, and its product may lie lower at another. A table of the fastest reaction's rates takes each method's own fastest at each temperature. But on a layer each reaction's way in from the gas was followed too, and gives the top where it's the harder step. A layer's loss counts from the intact layer, with any co-reactant apart. It's that of one of the better-held molecules, so a weaker one may go sooner, and the last ones later. A method that has no value for it is given r²SCAN+rVV10's in the fates. Those and the uptakes are a freshly dosed layer's, before any co-reactant. A star marks what is bound to the surface, and ·H a molecule or ligand that has taken up a hydrogen.", "rates": {"about": "Rates are by transition-state theory, from each named method's energies on r²SCAN+rVV10's structures, with a value for each temperature. The spread is the range of the methods' logarithms. rev-vdW-DF2 and optB88-vdW are close kin, so their agreement shows little. Gases are ideal, with their translation, rigid rotation, symmetry number and spin. Calculated vibrations are r²SCAN+rVV10's harmonic ones, of the whole molecule and of the surface's light atoms that it engages. A small imaginary one counts as real, and any under 50 cm⁻¹ is raised to that. Estimated vibrations come from a rule of ours, which turns a gas's rigid motions into soft vibrations and is fitted to calculated ones, so their prefactors are only typical ones. On 919 calculated states, most of them outside that fit, it misses the free energy's thermal part by 12% on average (about 13-fold in a rate at 280 °C), and by far more with bulky ligands, so it's shifted to match a like calculated state where there is one. For a bulky precursor that is bonded or reacting on an insulator's layer, that shift instead comes from fits of ours to how tightly its structure is held, made on about 4,000 calculated states. With each face left out in turn, they miss those states' thermal part by 5% on average (about threefold in a rate at 250 °C). They're less sure in the most crowded states, and at a top that is no saddle. On a conductor's layer the same fits are used, and are less sure, since they were made on insulators. They're corrected there by half of their mean miss on the clean face, for that precursor or else for others. Every site is taken to cover 0.2 nm², to match the calculated one, to ignore its neighbours and to trap each molecule that strikes it while it's empty. Desorption follows from that by detailed balance. “At once” marks a constant over kT/h, about 10¹³ s⁻¹, where this theory fails and no spread is given. A reaction's rate is how fast an unreacted site is converted for good, if that were its only reaction. A product can fall back until its by-product leaves, or until a further step uses it up, which is assumed to take a second. Only the time that a site spends unreacted is counted, so a rate can exceed that step's. A layer's group that leaves as a molecule counts as lost only once it's in the gas. An H atom that splits off an arriving molecule on a metal is assumed not to return. The rate includes the wait for a molecule, so it can't exceed the collisions, and methods that all reach that limit may still differ on the barrier. Tunnelling, other conformers and a weakly bound molecule's free gliding are left out, so the spread isn't the whole error. These are single steps on an ideal face, and not rates of growth.", "celsius": [150, 250, 350], "pressures_Pa": {"precursor": 10, "inhibitor": 100, "co-reactant": 100}}, "surfaces": {"Mo(110)": {"is": "bare Mo(110)", "work_function_eV": {"r²SCAN+rVV10": 4.74}}, "SiO₂": {"is": "amorphous SiO₂ with 4.1 OH per nm²", "note": "This is one patch of 1.5 nm² of one glass, whose sites differ from each other and from other patches'. It has strained small rings, and hollows about 5 Å deep.", "slab's_band_edges_from_the_vacuum_eV": {"r²SCAN+rVV10": {"highest_filled": -8.15, "lowest_empty": -1.93}, "HSE06-D3(BJ)": {"highest_filled": -9.09, "lowest_empty": -1.75}}}}, "precursor_on_the_clean_surfaces": {"Mo(110)": {"cell": "1.12 nm², 64 atoms before the gas, 3×3 k-points and 540 eV", "doubts": ["Some of these results are doubtful; see the notes after them."], "whole_molecule": {"held_by": "9 bonds between its C and the face's Mo, 4 bonds between its Mo and the face's Mo and 5 bonds between its O and the face's Mo", "shortest_distances_Å": {"its C to the face's Mo": 2.02, "its Mo to the face's Mo": 2.69, "its O to the face's Mo": 2.12}, "its_most_stretched_bond": "Mo–C, by 22%", "bader_charge_of_the_bound_molecule_e": -3.18, "binding_energy_eV": {"r²SCAN+rVV10": -5.35, "rev-vdW-DF2": -4.77, "optB88-vdW": -4.51, "spread": "0.84 eV (16%)"}, "vibrations": "calculated", "desorption": {"log10_prefactor_per_second_at_250_C": 20.0, "log10_rate_constant_per_second": {"r²SCAN+rVV10": [-44.3, -32.0, -23.7], "rev-vdW-DF2": [-37.4, -26.4, -19.0], "optB88-vdW": [-34.3, -23.9, -16.9], "spread": [10.0, 8.1, 6.8]}}}, "fastest_reaction_by_r²SCAN+rVV10_at_250_C": {"equation": "Mo(CO)₆ → Mo(CO)₅* + CO*", "doubts": ["Some of these results are doubtful; see the notes after them."], "sort": "scission of its Mo–CO bond", "lengths_at_its_top_Å": {"Mo–C, parting": 2.7}, "bader_charge_of_the_gas's_atoms_at_its_end_e": -3.06, "reaction_energy_eV": {"r²SCAN+rVV10": -5.92, "rev-vdW-DF2": -5.3, "optB88-vdW": -5.03, "spread": "0.89 eV (15%)"}, "vibrations": "calculated", "log10_prefactor_per_second_at_250_C": 12.5, "notes_on_the_results": {"doubts": ["One of its bonds parts where no saddle was located, so its saddle is that of another stage.", "Its reaction energy is that of a lower form of the product, to which no way was calculated."]}}, "notes_on_the_results": {"doubts": ["The bound molecule has a bond far longer than in the gas (Mo–C, by 22%), so it's only loosely called whole."]}}, "SiO₂": {"whole_molecule": {"held_by": "2 hydrogen bonds between its O and the face's H", "shortest_distances_Å": {"its O to the face's H": 1.9}, "bader_charge_of_the_bound_molecule_e": 0.0, "binding_energy_eV": {"r²SCAN+rVV10": -0.76, "rev-vdW-DF2": -0.64, "optB88-vdW": -0.95, "HSE06-D3(BJ)": -0.89, "ωB97M-V": -0.78, "spread": "0.31 eV (41%)"}, "vibrations": "calculated", "desorption": {"log10_prefactor_per_second_at_250_C": 17.6, "log10_rate_constant_per_second": {"r²SCAN+rVV10": [9.9, 11.4, 12.3], "rev-vdW-DF2": [11.3, 12.5, "at once"], "optB88-vdW": [7.5, 9.5, 10.8], "HSE06-D3(BJ)": [8.3, 10.1, 11.3], "ωB97M-V": [9.6, 11.1, 12.2], "spread": [3.8, 3.0, null]}}}, "fastest_reaction_by_r²SCAN+rVV10_at_250_C": {"equation": "Mo(CO)₆ → Mo(CO)₅* + CO", "sort": "loss of its CO to the gas", "lengths_at_its_top_Å": {"Mo–C, parting": 3.02, "Mo–O, forming": 2.88}, "reaction_energy_with_the_by_product_in_the_gas_eV": {"r²SCAN+rVV10": 0.25, "rev-vdW-DF2": 0.41, "optB88-vdW": 0.06, "HSE06-D3(BJ)": 0.16, "ωB97M-V": 0.05, "spread": "0.36 eV (144%)"}, "desorption_barrier_of_the_by_product_eV": {"r²SCAN+rVV10": 0.11, "rev-vdW-DF2": 0.09, "optB88-vdW": 0.14, "HSE06-D3(BJ)": 0.12, "ωB97M-V": 0.11, "spread": "0.05 eV (45%)"}, "vibrations": "calculated", "log10_prefactor_per_second_at_250_C": 13.3}}}, "inhibitor_on_the_clean_surfaces": {"Mo(110)": {"cell": "1.12 nm², 64 atoms before the gas, 3×3 k-points and 540 eV", "whole_molecule": {"held_by": "1 bond between its C and the face's Mo and 3 bonds between its O and the face's Mo", "shortest_distances_Å": {"its C to the face's Mo": 2.2, "its O to the face's Mo": 2.13}, "its_most_stretched_bond": "C–O, by 18%", "bader_charge_of_the_bound_molecule_e": -1.03, "binding_energy_eV": {"r²SCAN+rVV10": -1.94, "rev-vdW-DF2": -1.69, "optB88-vdW": -1.71, "spread": "0.25 eV (13%)"}, "vibrations": "calculated", "desorption": {"log10_prefactor_per_second_at_250_C": 18.1, "log10_rate_constant_per_second": {"r²SCAN+rVV10": [-4.4, -0.1, 2.8], "rev-vdW-DF2": [-1.5, 2.3, 4.8], "optB88-vdW": [-1.8, 2.1, 4.6], "spread": [2.9, 2.4, 2.0]}}}, "fastest_reaction_by_r²SCAN+rVV10_at_250_C": {"equation": "HCOOH → CHO₂* + H*, by C–H scission", "sort": "scission of one of its C–H bonds", "lengths_at_its_top_Å": {"C–H, parting": 1.41}, "bader_charge_of_the_gas's_atoms_at_its_end_e": -1.52, "reaction_energy_eV": {"r²SCAN+rVV10": -2.39, "rev-vdW-DF2": -2.09, "optB88-vdW": -2.03, "spread": "0.36 eV (15%)"}, "vibrations": "calculated", "log10_prefactor_per_second_at_250_C": 13.6}, "other_reactions": [{"equation": "HCOOH → O₂CH* + H*, by O–H scission", "doubts": ["Some of these results are doubtful; see the notes after them."], "r²SCAN+rVV10": {"reaction_energy_eV": -3.2}, "notes_on_the_results": {"doubts": ["Its reaction energy is that of a lower form of the product, to which no way was calculated."]}}]}, "SiO₂": {"whole_molecule": {"held_by": "2 hydrogen bonds between its O and the face's H and 1 hydrogen bond between its H and the face's O", "shortest_distances_Å": {"its O to the face's H": 1.73, "its H to the face's O": 1.77}, "bader_charge_of_the_bound_molecule_e": 0.01, "binding_energy_eV": {"r²SCAN+rVV10": -0.91, "rev-vdW-DF2": -0.85, "optB88-vdW": -0.94, "HSE06-D3(BJ)": -0.9, "ωB97M-V": -0.86, "spread": "0.09 eV (10%)"}, "vibrations": "calculated", "desorption": {"log10_prefactor_per_second_at_250_C": 17.3, "log10_rate_constant_per_second": {"r²SCAN+rVV10": [7.7, 9.5, 10.8], "rev-vdW-DF2": [8.5, 10.2, 11.3], "optB88-vdW": [7.4, 9.3, 10.6], "HSE06-D3(BJ)": [7.8, 9.7, 10.9], "ωB97M-V": [8.3, 10.0, 11.2], "spread": [1.1, 0.9, 0.7]}}}, "fastest_reaction_by_r²SCAN+rVV10_at_250_C": {"equation": "OH* + HCOOH → O₂CH* + H₂O", "doubts": ["Some of these results are doubtful; see the notes after them."], "sort": "condensation of its O–H with the face's O–H group", "lengths_at_its_top_Å": {"O–H, parting": 2.95, "Si–O, parting": 2.04, "H–O, forming": 0.96, "Si–O, forming": 1.71}, "reaction_energy_with_the_by_product_in_the_gas_eV": {"r²SCAN+rVV10": 0.1, "rev-vdW-DF2": 0.12, "optB88-vdW": 0.08, "HSE06-D3(BJ)": 0.09, "ωB97M-V": 0.07, "spread": "0.05 eV (50%)"}, "the_same_with_the_product_settled_to_a_lower_form_which_the_rates_do_not_use_eV": {"r²SCAN+rVV10": -0.04, "rev-vdW-DF2": -0.03, "optB88-vdW": -0.08, "HSE06-D3(BJ)": -0.06, "ωB97M-V": -0.05, "spread": "0.05 eV"}, "desorption_barrier_of_the_by_product_eV": {"r²SCAN+rVV10": 0.57, "rev-vdW-DF2": 0.52, "optB88-vdW": 0.57, "HSE06-D3(BJ)": 0.54, "ωB97M-V": 0.49, "spread": "0.08 eV (14%)"}, "vibrations": "calculated and estimated", "log10_prefactor_per_second_at_250_C": 11.9, "notes_on_the_results": {"doubts": ["A stretch of its way has no located saddle, and a higher one may lie there.", "Its top has no imaginary vibration among the atoms that were moved, so it's very flat, or needs more of the face to move."]}}, "other_reactions": [{"equation": "HCOOH → O₂CH* + H*, by O–H scission, opening one of the face's Si–O bonds", "doubts": ["Some of these results are doubtful; see the notes after them."], "r²SCAN+rVV10": {"reaction_energy_eV": -1.07}, "notes_on_the_results": {"doubts": ["A path with a saddle 0.11 eV lower was passed over, for its poorer product or its other stages.", "Its reaction energy is that of a lower form of the product, to which no way was calculated."]}}]}}, "inhibitor_layers": {"Mo(110)": {"form": "a layer of CHO₂ from HCOOH, held by O–Mo bonds (HCOOH → CHO₂* + ½ H₂)", "molecules_in_the_cell": 11, "molecules_per_nm2": 7.2, "height_Å": 3.8, "bonds_to_the_face": {"O–Mo": {"for_each_molecule": 2.0, "mean_Å": 2.1}}, "share_of_the_face_hidden_from_above": 0.95, "widest_opening_from_above_Å": 0.6, "widest_opening_with_one_missing_Å": 2.1, "energy_of_adding_the_first_eV": {"r²SCAN+rVV10": -2.39, "rev-vdW-DF2": -2.19, "optB88-vdW": -2.2, "spread": "0.20 eV (8%)"}, "loss_by_heat": {"equation": "CHO₂* → H* + CO₂", "doubts": ["Some of these results are doubtful; see the notes after them."], "reaction_energy_with_the_by_product_in_the_gas_eV": {"r²SCAN+rVV10": 2.0, "rev-vdW-DF2": 1.82, "optB88-vdW": 1.93, "spread": "0.18 eV (9%)"}, "vibrations": "calculated", "log10_rate_per_molecule_per_second": {"r²SCAN+rVV10": [-4.9, -0.8, 1.8], "rev-vdW-DF2": [-2.9, 0.6, 2.8], "optB88-vdW": [-4.2, -0.4, 2.0], "spread": [2.0, 1.4, 1.0]}, "notes_on_the_results": {"doubts": ["A stretch of its way has no located saddle, and a higher one may lie there."]}}, "loss_by_H₂": {"equation": "CHO₂* + H₂ → HCOOH + H*", "doubts": ["Some of these results are doubtful; see the notes after them."], "reaction_energy_with_the_by_product_in_the_gas_eV": {"r²SCAN+rVV10": 1.76, "rev-vdW-DF2": 1.64, "optB88-vdW": 1.8, "spread": "0.16 eV (9%)"}, "vibrations": "calculated", "log10_rate_per_molecule_per_second": {"r²SCAN+rVV10": [-13.5, -10.0, -7.7], "rev-vdW-DF2": [-14.2, -10.7, -8.3], "optB88-vdW": [-14.4, -10.8, -8.4], "spread": [0.9, 0.8, 0.7]}, "notes_on_the_results": {"doubts": ["Its saddle is very loose, or another motion's."]}}}, "SiO₂": {"form": "a layer of CHO₂ from HCOOH, held by O–Si bonds, in place of some of the face's OH (HCOOH + OH* → CHO₂* + H₂O)", "molecules_in_the_cell": 6, "molecules_per_nm2": 4.1, "height_Å": 1.2, "bonds_to_the_face": {"O–Si": {"for_each_molecule": 1.0, "mean_Å": 1.65}}, "share_of_the_face_hidden_from_above": 0.53, "widest_opening_from_above_Å": 4.7, "widest_opening_with_one_missing_Å": 4.8, "energy_of_adding_the_first_eV": {"r²SCAN+rVV10": -0.04, "rev-vdW-DF2": -0.04, "optB88-vdW": -0.08, "HSE06-D3(BJ)": -0.06, "ωB97M-V": -0.05, "spread": "0.04 eV"}, "loss_by_H₂": {"equation": "CHO₂* + H₂ → HCOOH + H*", "doubts": ["Some of these results are doubtful; see the notes after them."], "reaction_energy_with_the_by_product_in_the_gas_eV": {"r²SCAN+rVV10": 0.97, "rev-vdW-DF2": 0.84, "optB88-vdW": 0.99, "HSE06-D3(BJ)": 0.83, "ωB97M-V": 0.93, "spread": "0.16 eV (16%)"}, "vibrations": "calculated", "log10_rate_per_molecule_per_second": {"r²SCAN+rVV10": [-10.0, -7.6, -5.9], "rev-vdW-DF2": [-10.8, -8.2, -6.5], "optB88-vdW": [-11.8, -9.0, -7.1], "HSE06-D3(BJ)": [-11.0, -8.3, -6.6], "ωB97M-V": [-12.4, -9.5, -7.6], "spread": [2.4, 1.9, 1.7]}, "notes_on_the_results": {"doubts": ["The layer is crowded, in that its weakest molecule gains 0.6 eV less than a lone one in r²SCAN+rVV10. Any one molecule's loss can relieve that, so a fast loss may only thin the layer."]}}, "notes_on_the_results": {"doubts": ["At 200 °C, with the inhibitor at 100 Pa and what it gives off at 0.1 Pa, this layer's free energy is about 0.8 eV a cell above that of a layer of 2 molecules, by r²SCAN+rVV10 and a lone molecule's thermal terms. So it would fill only with more of the inhibitor, or less of that gas."]}}}, "precursor_on_a_full_layer": {"Mo(110)": {"note": "These take the layer as given, though r²SCAN+rVV10 doesn't show it to stay at 350 °C.", "cell": "1.54 nm², with 132 atoms in the slab and its layer, 2×2 k-points and a cutoff of 540 eV", "whole_molecule": {"held_by": "no bond or hydrogen bond, going by distances", "shortest_distances_Å": {"its C to an inhibitor's H": 2.56}, "height_of_its_Mo_above_the_undisturbed_layer's_highest_heavy_atom_Å": 4.2, "bader_charge_of_the_bound_molecule_e": -0.02, "binding_energy_eV": {"r²SCAN+rVV10": -0.39, "rev-vdW-DF2": -0.3, "optB88-vdW": -0.48, "spread": "0.18 eV (46%)"}, "vibrations": "estimated", "desorption": {"log10_rate_constant_per_second": {"r²SCAN+rVV10": ["at once", "at once", "at once"], "rev-vdW-DF2": ["at once", "at once", "at once"], "optB88-vdW": [12.0, 12.9, "at once"]}}}, "fastest_reaction_by_r²SCAN+rVV10_at_250_C": {"equation": "[CHO₂]* + Mo(CO)₆ → [CHO₂]Mo(CO)₅* + CO, where the inhibitor's group is in square brackets", "doubts": ["Its by-product was started where a simple model of dispersion holds it well, so it may bind more strongly elsewhere on the surface."], "sort": "an attack at a lone pair of the inhibitor's O", "lengths_at_its_top_Å": {"Mo–C, parting": 2.7, "Mo–O, forming": 2.62}, "reaction_energy_with_the_by_product_in_the_gas_eV": {"r²SCAN+rVV10": 0.86, "rev-vdW-DF2": 0.89, "optB88-vdW": 0.68, "spread": "0.21 eV (24%)"}, "desorption_barrier_of_the_by_product_eV": {"r²SCAN+rVV10": 0.22, "rev-vdW-DF2": 0.19, "optB88-vdW": 0.26, "spread": "0.07 eV (32%)"}, "vibrations": "estimated", "log10_prefactor_per_second_at_250_C": 12.1}, "other_reactions": [{"equation": "Mo(CO)₆ → Mo(CO)₅* + CO*", "doubts": ["Some of these results are doubtful; see the notes after them."], "notes_on_the_results": {"doubts": ["The search moved inhibitors by up to 2.4 Å across the face, and the energies include that. No barrier to those moves was calculated, so the layer may block more than this shows."]}}]}, "SiO₂": {"whole_molecule": {"held_by": "no bond or hydrogen bond, going by distances", "shortest_distances_Å": {"its O to an inhibitor's H": 2.59}, "height_of_its_Mo_above_the_undisturbed_layer's_highest_heavy_atom_Å": 1.2, "bader_charge_of_the_bound_molecule_e": 0.0, "binding_energy_eV": {"r²SCAN+rVV10": -0.55, "rev-vdW-DF2": -0.43, "optB88-vdW": -0.69, "HSE06-D3(BJ)": -0.6, "ωB97M-V": -0.58, "spread": "0.26 eV (47%)"}, "vibrations": "estimated", "desorption": {"log10_prefactor_per_second_at_250_C": 16.4, "log10_rate_constant_per_second": {"r²SCAN+rVV10": [11.2, 12.2, 12.9], "rev-vdW-DF2": [12.6, "at once", "at once"], "optB88-vdW": [9.5, 10.8, 11.7], "HSE06-D3(BJ)": [10.6, 11.8, 12.5], "ωB97M-V": [10.8, 11.9, 12.6], "spread": [3.1, null, null]}}}, "other_reactions": [{"equation": "Mo(CO)₆ → Mo(CO)₅* + CO", "doubts": ["Some of these results are doubtful; see the notes after them."], "r²SCAN+rVV10": {"reaction_energy_with_the_by_product_in_the_gas_eV": 0.91}, "notes_on_the_results": {"doubts": ["Its saddle wasn't followed down to the reactants and the products."]}}]}}, "precursor_on_a_layer_with_one_molecule_missing": {"Mo(110)": {"note": "These take the layer as given, though r²SCAN+rVV10 doesn't show it to stay at 350 °C.", "cell": "1.54 nm², with 128 atoms in the slab and its layer, 2×2 k-points and a cutoff of 540 eV", "whole_molecule": {"held_by": "bonding of its O to the face's Mo", "shortest_distances_Å": {"its O to the face's Mo": 2.21}, "height_of_its_Mo_above_the_undisturbed_layer's_highest_heavy_atom_Å": 2.7, "bader_charge_of_the_bound_molecule_e": -0.18, "binding_energy_eV": {"r²SCAN+rVV10": -0.92, "rev-vdW-DF2": -0.67, "optB88-vdW": -0.91, "spread": "0.25 eV (27%)"}, "vibrations": "estimated", "desorption": {"log10_prefactor_per_second_at_250_C": 17.3, "log10_rate_constant_per_second": {"r²SCAN+rVV10": [6.7, 8.7, 10.1], "rev-vdW-DF2": [9.7, 11.2, 12.1], "optB88-vdW": [6.8, 8.8, 10.2], "spread": [3.0, 2.5, 2.0]}}}, "fastest_reaction_by_r²SCAN+rVV10_at_250_C": {"equation": "[CHO₂]* + Mo(CO)₆ → [CHO₂]Mo(CO)₅* + CO, where the inhibitor's group is in square brackets", "sort": "an attack at a lone pair of the inhibitor's O", "lengths_at_its_top_Å": {"Mo–C, parting": 3.0, "Mo–O, forming": 3.1}, "reaction_energy_with_the_by_product_in_the_gas_eV": {"r²SCAN+rVV10": 0.86, "rev-vdW-DF2": 1.12, "optB88-vdW": 0.88, "spread": "0.26 eV (30%)"}, "desorption_barrier_of_the_by_product_eV": {"r²SCAN+rVV10": 1.61, "rev-vdW-DF2": 1.62, "optB88-vdW": 1.55, "spread": "0.07 eV (4%)"}, "vibrations": "estimated", "log10_prefactor_per_second_at_250_C": 11.7}}, "SiO₂": {"whole_molecule": {"held_by": "no bond or hydrogen bond, going by distances", "shortest_distances_Å": {"its O to the face's Si": 3.14}, "height_of_its_Mo_above_the_undisturbed_layer's_highest_heavy_atom_Å": -1.6, "bader_charge_of_the_bound_molecule_e": -0.01, "binding_energy_eV": {"r²SCAN+rVV10": -0.88, "rev-vdW-DF2": -0.59, "optB88-vdW": -1.04, "HSE06-D3(BJ)": -0.79, "ωB97M-V": -0.96, "spread": "0.45 eV (51%)"}, "vibrations": "estimated", "desorption": {"log10_prefactor_per_second_at_250_C": 16.4, "log10_rate_constant_per_second": {"r²SCAN+rVV10": [7.2, 9.0, 10.2], "rev-vdW-DF2": [10.7, 11.8, 12.6], "optB88-vdW": [5.3, 7.5, 8.9], "HSE06-D3(BJ)": [8.4, 9.9, 11.0], "ωB97M-V": [6.4, 8.3, 9.6], "spread": [5.4, 4.3, 3.7]}}}, "other_reactions": [{"equation": "Mo(CO)₆ → Mo(CO)₅* + CO", "r²SCAN+rVV10": {"reaction_energy_with_the_by_product_in_the_gas_eV": 0.92}}]}}, "comparison": {"about": "These are calculated steps on ideal slabs, and no forecast of whether or where a film grows, even where the methods agree. A rule that we built on such steps called 22 of 50 published cases of selective deposition rightly (44%), where always saying “no selectivity” gets 25. What follows comes from the same states as the rates above. The precursor's uptake is how often an empty site gains it for at least a second. Where the bound molecule stays that long, every collision is assumed to count, less any that a calculated saddle before that state turns back. Otherwise it's the collisions times the chance of its likeliest reaction that leaves its central atom there. It has a range where a product can fall back or carry that atom off, or where the whole molecule, if it ignored its neighbours, would fill most sites but leaves within a second, as the further step that uses that state up takes a second or no time. Where r²SCAN+rVV10 has a by-product leave within that second, its calculated exit is the further step, and gives no range. By our own criterion the inhibitor stays where a lone molecule takes the layer's form within 100 s at 100 Pa, and then can't return to the gas within a second. A form that loses an H to a metal, or an acidic one to a bare metallic nitride's N or a metal's adsorbed O (whose hop to the metal is assumed), stays instead unless it's over 0.2 eV uphill in free energy, with that H adsorbed or gone as H₂ at 0.1 Pa, and always where we lack the H's energy. The layer is then taken to be complete, unless heat removes one of its molecules, or takes one over the top of a scission on a metal (other than a β hydrogen's), within a second, which may only thin it, and the precursor then has no rate. Nor has it where a form that wouldn't last crosses such a top, or loses one of two fragments other than H, sooner than it returns to the gas. Otherwise, where no form stays the surface is taken to be clean, though a few molecules may still break there, and where only another form does, whose layer wasn't calculated, the precursor has no rate. A layer is full by our own cut-off on what a further molecule gains, and a missing molecule's site is as it was before the inhibitor came. Further bonds, cross-links and reactions of a molecule's leftover ligands are left out, and only a few sorts of loss were searched. A form that has given off a by-product is assumed not to return, though on a hydroxylated oxide it might, by taking a neighbouring OH's proton.", "the_inhibitor's_fate": {"Mo(110)": {"r²SCAN+rVV10": ["stays", "stays", "thins or decomposes"], "rev-vdW-DF2": ["stays", "thins or decomposes", "thins or decomposes"], "optB88-vdW": ["stays", "stays", "thins or decomposes"]}, "SiO₂": {"note": "These leave out its decomposition, which has no calculated rate.", "r²SCAN+rVV10": ["stays but may not fill its layer", "stays but may not fill its layer", "stays but may not fill its layer"], "rev-vdW-DF2": ["stays but may not fill its layer", "stays but may not fill its layer", "stays but may not fill its layer"], "optB88-vdW": ["stays but may not fill its layer", "stays but may not fill its layer", "stays but may not fill its layer"], "HSE06-D3(BJ)": ["stays but may not fill its layer", "stays but may not fill its layer", "stays but may not fill its layer"], "ωB97M-V": ["stays but may not fill its layer", "stays but may not fill its layer", "stays but may not fill its layer"]}}, "log10_of_the_precursor's_uptake_on_Mo(110)_over_that_on_SiO₂": {"without the inhibitor": {"r²SCAN+rVV10": [8.8, 8.1], "rev-vdW-DF2": [11.6, 10.3, 9.3], "optB88-vdW": [7.1, 6.6, 6.2]}}, "at_250_C": {"the inhibitor": "By r²SCAN+rVV10, on Mo(110) the inhibitor stays, and on SiO₂ it stays but may not fill its layer. On Mo(110) heat removes a better-held molecule of the layer in very roughly 10^1 s (CHO₂* → H* + CO₂, +2.0 eV). What that leaves can differ from the calculated gap. On Mo(110) the layer's form comes from scission of its O–H bond, but a lone molecule mostly reacts by scission of one of its C–H bonds, from which no way to that form was calculated. On SiO₂ the full layer's free energy is about 0.7 eV a cell above that of 2 of its 6 molecules, with its by-product at 0.1 Pa, so it may not fill. On SiO₂ no rate is given for the layer's loss by heat. By rev-vdW-DF2, on Mo(110) it thins or decomposes. The film's own surface is like Mo(110), so in this model further doses of the inhibitor would fare on the film as they do there.", "without the inhibitor": "By r²SCAN+rVV10, on Mo(110) the precursor binds by 5.4 eV and stays, and is assumed to be taken up at every collision, which is an upper limit, as any barrier on its way in is left out. On Mo(110) its bound state already has a bond far longer than in the gas, and so is partly reacted. On SiO₂ the precursor is taken up by reacting (Mo(CO)₆ → Mo(CO)₅* + CO), at about 10^-5 s⁻¹. Its calculated uptake is at least tenfold faster on Mo(110) by all 3 methods."}}, "run_times": {"about": "Measured hours of all the calculations that this pair draws on, most of which other records share. A card is a GPU.", "programs": ["dft", "dft", "PET-MAD-S 1.6.0", "dft-python", "simple-dftd3 1.7"], "r²SCAN+rVV10": {"core_hours": 1552.36}, "rev-vdW-DF2": {"core_hours": 285.2}, "optB88-vdW": {"core_hours": 298.98}, "HSE06-D3(BJ)": {"core_hours": 32.82, "card_hours": 0.09}, "ωB97M-V": {"core_hours": 174.18, "card_hours": 0.17}, "searches, and other runs": {"core_hours": 556.58, "card_hours": 0.31}}}